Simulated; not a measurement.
{"formula": "Rb6O(AsO4)Cl", "space_group": "F-43m", "property": "band gap", "method": {"name": "HSE06, without phonons or spin–orbit coupling, but for the values that name the coupling", "program": "dft", "known_error": "In our tests on 150 semiconductors to which it gave 1 to 4 eV, HSE06 missed the measured gap by 0.3 eV on average, and was up to about 1 eV too narrow in ionic ones."}, "structure": {"cell": {"a": 11.068}, "sites": [["Rb", "24f", 0.24, 0, 0], ["As", "4c", 0.25, 0.25, 0.25], ["O", "4a", 0, 0, 0], ["O", "16e", 0.3386, 0.3386, 0.3386], ["Cl", "4d", 0.75, 0.75, 0.75]], "relaxed_in": "r²SCAN+rVV10", "starting_structure": "a calculated one, made by putting other elements into a structure from the Materials Project or the Crystallography Open Database and relaxing it with the learned potential PET-OMat"}, "values": {"band_gap_eV": 2.87, "gap_type": "indirect", "valence_top_at": "L", "conduction_bottom_at": "Γ", "least_direct_gap_eV": 2.93, "least_direct_gap_at": "Γ", "band_gap_with_spin_orbit_eV": 2.87}, "ground_state": {"method": "r²SCAN+rVV10", "program": "dft", "energy_above_hull_meV_per_atom": 67, "band_gap_eV": 1.91, "magnetic_order": "none"}, "notes_on_the_results": {"notes": ["Spin–orbit coupling doesn't change the gap in r²SCAN on this structure, and so is taken not to change HSE06's."]}, "run_times": {"this_property": ["HSE06 single point with band energies (13 atoms, 3×3×3 k-mesh, bands at 3 k-points): 15 s on 16 vCPUs (AMD EPYC).", "r²SCAN single point, 2 runs (13 atoms): 7 s (3×3×3 k-mesh) and 7 s (5×5×5 k-mesh) on 4 vCPUs.", "r²SCAN single point with band energies, 2 runs (13 atoms, 3×3×3 k-mesh): 8 s (bands at 21 k-points) and 11 s (bands at 10 k-points) on 4 vCPUs.", "r²SCAN+SOC single point with band energies (13 atoms, 3×3×3 k-mesh, with a search for the band edges over many further k-points): 13 s on 16 vCPUs (AMD EPYC).", "Together these used 9.7 vCPU-minutes.", "Of these, the runs added for a study of the band edges with spin–orbit coupling (methods run: r²SCAN, r²SCAN+SOC) used 5.7 vCPU-minutes.", "A calculation may also rest on runs that weren't added for it."]}}